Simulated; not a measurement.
{"formula": "C9H12N2O3S", "space_group": "P-1", "property": "spin–orbit splittings at the band edges", "method": {"name": "r²SCAN with spin–orbit coupling", "program": "dft", "known_error": "In our tests on 11 semiconductors with no atom heavier than tellurium, r²SCAN's split-off energies were typically 5% under the measured ones (in Carrier and Wei, arXiv:cond-mat/0403409), while its gaps are usually too narrow, and its spin splittings have had only one test against measurement (Sakano et al., arXiv:1205.3005)."}, "notes": ["The bands, and so the gap, were made self-consistent with spin–orbit coupling, with no atom moved.", "The crystal has an inversion, which with time reversal keeps every level twofold, so no band's spins are split.", "Coordinates of k are in the reciprocal axes of the conventional cell.", "The remaining notes are on the crystal's structure and ground state.", "In a crystal of molecules, the gap in r²SCAN+rVV10 was typically 35 to 45% narrower than by G₀W₀ in our tests."], "values": {"r²SCAN_gap_without_the_coupling_eV": 3.09, "r²SCAN_gap_with_the_coupling_eV": 3.09, "valence_top_at": "near k = (0.21, 0.04, −0.04)", "conduction_bottom_at": "zone-boundary point k = (0.5, 0, −0.5)", "valence_spin_splitting_meV": 0, "valence_spin_splitting_coefficient_α_eV_Å": 0, "conduction_spin_splitting_meV": 0, "conduction_spin_splitting_coefficient_α_eV_Å": 0}, "structure": {"cell": {"a": 5.213, "b": 8.222, "c": 11.999, "alpha": 90.94, "beta": 92.58, "gamma": 96.83}, "sites": [["C", "2i", 0.0521, 0.2091, 0.4308], ["C", "2i", 0.0658, 0.6934, 0.3914], ["C", "2i", 0.1034, 0.702, 0.5066], ["C", "2i", 0.1259, 0.2231, 0.6598], ["C", "2i", 0.1618, 0.2256, 0.7767], ["C", "2i", 0.2244, 0.597, 0.3212], ["C", "2i", 0.2791, 0.659, 0.9577], ["C", "2i", 0.2869, 0.1315, 0.596], ["C", "2i", 0.4014, 0.0935, 0.1268], ["H", "2i", 0.1295, 0.758, 0.7082], ["H", "2i", 0.099, 0.503, 0.2728], ["H", "2i", 0.1274, 0.7381, 0.9434], ["H", "2i", 0.2, 0.5302, 0.9513], ["H", "2i", 0.2513, 0.6415, 0.5492], ["H", "2i", 0.2734, 0.0529, 0.1925], ["H", "2i", 0.327, 0.6767, 0.2615], ["H", "2i", 0.3549, 0.0658, 0.4336], ["H", "2i", 0.3655, 0.538, 0.3708], ["H", "2i", 0.3012, 0.0769, 0.0449], ["H", "2i", 0.3798, 0.6867, 0.0387], ["H", "2i", 0.4259, 0.9694, 0.8679], ["O", "2i", 0.0294, 0.1902, 0.322], ["O", "2i", 0.3531, 0.6676, 0.7418], ["O", "2i", 0.4572, 0.0528, 0.6363], ["N", "2i", 0.1869, 0.2294, 0.8734], ["N", "2i", 0.2415, 0.134, 0.4814], ["S", "2i", 0.5105, 0.691, 0.8519]], "relaxed_in": "r²SCAN+rVV10", "starting_structure": "a measured one from the Crystallography Open Database"}, "ground_state": {"method": "r²SCAN+rVV10", "program": "dft", "energy_above_hull_meV_per_atom": 201, "magnetic_order": "none"}, "notes_on_the_results": {"notes": ["Without the coupling, neither edge is a threefold level that lies clear of the other bands, so no split-off energy is given.", "The remaining notes are on the crystal's structure and ground state.", "Its volume ends 6% smaller than in the measured structure from which it began. The calculation leaves out thermal and zero-point expansion."]}, "run_times": {"this_property": ["r²SCAN single point, 2 runs (54 atoms): 8 s (24 k-points) and 16 s (84 k-points) on 16 vCPUs.", "r²SCAN single point with band energies, 3 runs (54 atoms, 24 k-points): from 8 s (bands at 15 k-points) to 16 s (bands at 82 k-points) on 16 vCPUs (AMD EPYC), summing to 37 s.", "r²SCAN+SOC single point with band energies (54 atoms, 24 k-points, with a search for the band edges over many further k-points): 17 s on 16 vCPUs (AMD EPYC).", "Together these used 21 vCPU-minutes."]}}